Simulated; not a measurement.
{"formula": "ZnIn2TeS3", "space_group": "P1", "property": "refractive index and optical absorption", "method": {"name": "r²SCAN+rVV10 by independent particles, moved to HSE06's gap, without excitons, local fields, phonons or spin–orbit coupling", "program": "dft", "known_error": "In our tests on 54 crystals with direct gaps over 1.2 eV, it missed the refractive index measured below the gap by 3% on average, while Abbe numbers were about a quarter too high, and absorption near the edge was often only half the measured."}, "notes": ["If p, d or f levels of Te form a band edge, spin–orbit coupling mixes them, which can shrink the spread between polarisations.", "The onsets share the error of HSE06's gap. In our tests on 150 semiconductors to which it gave 1 to 4 eV, HSE06 missed the measured gap by 0.3 eV on average, and was up to about 1 eV too narrow in ionic ones.", "The remaining notes are on the crystal's structure and ground state.", "The gap in r²SCAN+rVV10 is typically 20 to 30% too narrow, by our tests."], "caution": "Some of these results are doubtful; see the notes after them.", "structure": {"cell": {"a": 5.636, "b": 5.672, "c": 6.837, "alpha": 112.42, "beta": 112.2, "gamma": 91.64}, "sites": [["Zn", "1a", 0, 0, 0], ["In", "1a", 0.5124, 0.4818, 0.9941], ["In", "1a", 0.7378, 0.2176, 0.4791], ["Te", "1a", 0.1402, 0.6466, 0.703], ["S", "1a", 0.3581, 0.3534, 0.2422], ["S", "1a", 0.6344, 0.0946, 0.7533], ["S", "1a", 0.8934, 0.8575, 0.2417]], "relaxed_in": "r²SCAN+rVV10", "starting_structure": "a calculated one from the Open Quantum Materials Database"}, "values": {"refractive_index_at_long_wavelengths": 2.53, "electronic_permittivity": 6.39, "refractive_index_at_589_nm": 2.8, "refractive_index_at_589_nm_by_polarisation": {"at 59° from b": 2.74, "at 38° from a": 2.76, "at 28° from c": 2.89}, "birefringence_at_long_wavelengths": 0.05, "birefringence_at_589_nm": 0.147, "abbe_number": null, "onset_of_direct_absorption_at_1_per_μm_eV": 2.15, "onset_above_band_gap_eV": 0.13, "onset_of_direct_absorption_at_10_per_μm_eV": 3.08, "direct_absorption_at_589_nm_per_μm": 0.82, "efficiency_of_an_ideal_solar_cell_0.5_μm_thick_by_direct_absorption_percent": 18.3}, "ground_state": {"method": "r²SCAN+rVV10", "program": "dft", "energy_above_hull_meV_per_atom": 46, "magnetic_order": "none"}, "notes_on_the_results": {"notes": ["Every transition is moved up by 0.49 eV, which makes the least direct gap 2.02 eV, as in HSE06. That is also its band gap.", "The transition across r²SCAN+rVV10's least direct gap, at Γ, is allowed: its Kane energy 2|p|²/m is 2.57 eV, as a mean over polarisations.", "Some polarisation reaches 1 per μm at 2.04 eV, and at 2.50 eV all of them do, a spread of 0.46 eV. The first polarisation lies at 26° from c and the last at 50° from a, 88° apart.", "Up to 9 eV, the mean ε₂, smoothed, has a peak of 11 at 5.9 eV.", "Light of 589 nm lies above the direct gap, so the index there is the real part of a complex one, which we haven't tested and which can change fast with the wavelength. The mean index rises by 0.2181 from 656 to 486 nm, for an Abbe number of 8.2, which doesn't count, since the crystal absorbs at or near those wavelengths.", "Sunlight (AM1.5G) offers 14.2 mA/cm² above the band gap of 2.02 eV, of which a film 500 nm thick on a mirror, with no reflection at its front, absorbs 11.6. With only the radiative loss of a perfect absorber with that gap, a film's efficiency would be 18.3%.", "Spin–orbit coupling, which is left out, narrows the least direct gap by 0.05 eV, and may move the onsets by as much."]}, "run_times": {"this_property": ["HSE06 single point with band energies (7 atoms, 4×4×4 k-mesh, bands at 1 k-point): 25 s on 16 vCPUs (AMD EPYC).", "r²SCAN+rVV10 single point with independent-particle optics, 2 runs (7 atoms, 100 k-points): 40 s (1 k-point for the optics, 14 empty bands) and 7.3 min (34 empty bands) on 4 vCPUs (AMD EPYC).", "Together these used 39 vCPU-minutes."]}}